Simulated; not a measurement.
{"formula": "AgZn2GaSe4", "space_group": "I-42m", "property": "point defect", "of": {"defect": "interstitial H"}, "method": {"name": "r²SCAN supercell at one k-point, searched from several starting structures in PBEsol, corrected for its size, and set against HSE06's band edges", "program": "VASP 6.6.1, with our DFT code for the band edges and the permittivity, and pydefect 0.10.1 for the correction", "known_error": "Hydrogen's levels were 0.07 eV from measured ones on average in eight semiconductors; formation energies were 0.5 eV off for Schottky and Frenkel pairs, nearly all in halides, and a like calculation of neutral oxygen vacancies was 0.8 eV off."}, "notes": ["Charges from +1 to −1 were calculated, in a supercell of 48 atoms whose images lie 10.8 Å apart. There, at one mean-value k-point, away from Γ, VASP relaxed eleven defect structures with PBEsol, and then, with r²SCAN, the best at each charge that the defect held. A relaxation stops, often at its first step in the second functional, once it is predicted to gain under 4 meV more in the first or 8 meV in the second, and that gain is counted. One that runs out of steps may have up to 50 meV left. The size correction (after Kumagai and Oba) uses a static permittivity of 10.0 to 10.1 by axis.", "H₂ is taken as no richer than at 1000 K and 1 bar, and all else is at 0 K.", "Only its likeliest places were calculated, so a lower one may have been missed. Only the nearest neighbours are listed, so longer bonds may be left out.", "The remaining notes are on the crystal's structure and ground state.", "r²SCAN puts Cu's and Ag's filled d levels too high, so such a compound's gap is typically 0.6 to 1.1 eV too narrow, and can close."], "caution": "The crystal's structure or ground state is in some doubt; see the notes after the results.", "values": {"host_band_gap_eV": 1.84, "stable_charges": [1, -1], "transition_levels": [{"charges": "+1/-1", "above_valence_band_eV": 1.46, "below_conduction_band_eV": 0.38}], "formation_energy_with_fermi_level_at_valence_band_top_eV": {"+1": 0.66, "-1": 3.58}, "formation_energy_with_fermi_level_in_mid_gap_eV": 1.58, "growth_for_these_energies": {"favours_the_defect": "most", "chemical_potentials_from_elements_at_0_K_eV": {"H": -0.71}, "in_equilibrium_with": ["H₂ gas at 1000 K and 1 bar"]}}, "structure": {"cell": {"a": 5.823, "c": 11.212}, "sites": [["Ag", "2a", 0, 0, 0], ["Zn", "4d", 0, 0.5, 0.25], ["Ga", "2b", 0, 0, 0.5], ["Se", "8i", 0.2346, 0.2346, 0.3707]], "relaxed_in": "r²SCAN", "starting_structure": "a calculated one from the Materials Project"}, "ground_state": {"method": "r²SCAN", "program": "our DFT code", "energy_above_hull_meV_per_atom": 9, "magnetic_order": "none"}, "notes_on_the_results": {"notes": ["Aligned by the mean electrostatic potential, HSE06's valence-band top lies 0.36 eV below r²SCAN's, and its conduction-band bottom 0.22 eV above r²SCAN's, whose gap is 1.25 eV with the supercell's settings. Unless it is said below, a deep level stays put while those edges move, so its depth changes by that edge's shift.", "The level (+1/−1) takes more than one electron at once (negative U), and there the charge 0 lies 0.36 eV higher by a hydrogen-like estimate.", "At a charge of +1, it has 1 Se at 1.53 Å. At a charge of −1, it has 1 Ga at 1.60 Å, and one Ga atom has moved 0.9 Å towards it.", "The remaining notes are on the crystal's structure and ground state.", "Learned potentials relaxed some other structures of this formula and put them higher, and DFT didn't calculate them, so one may still be lower."]}, "run_times": {"this_property": ["Our DFT code, r²SCAN single point (8 atoms, 75 k-points): 5 s on 4 vCPUs (Intel Xeon 6975P-C).", "Our DFT code, HSE06 single point (8 atoms, 75 k-points): 35 s on 16 vCPUs (AMD EPYC).", "Our DFT code, r²SCAN single point with band energies (8 atoms, 5×5×5 k-mesh, bands at 4 k-points): 9 s on 4 vCPUs (AMD EPYC).", "Our DFT code, r²SCAN DFPT Γ-point phonons, permittivity and Born charges with their ground state (8 atoms, 147 k-points, 8×8×8 k-mesh for the density and further k-points of its own for the field's response): 74 s on 16 vCPUs (AMD EPYC).", "pydefect, finite-size charge corrections, 12 runs: 2 to 3 s each on 4 vCPUs, summing to 26 s.", "Its runs, timed or not, include those on the perfect crystal, and any on an element, but not those behind its hull of competing phases."]}}